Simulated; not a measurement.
{"formula": "C8H20I4N2O2Pb", "space_group": "C2/c", "property": "orbital make-up of the electronic states", "method": {"name": "r²SCAN+rVV10, with Löwdin's projections of the states", "program": "our DFT code", "known_error": "In our tests on 61 crystals, our DFT code and VASP agreed within 0.05 eV on a centre and 1 point on a share nine times in ten, but another choice of orbitals often changes a share by 10 to 60% of itself, and typically moves a centre by 0.1 eV, or by 0.3 for an early metal's d and 0.7 for a metal's p."}, "notes": ["Our DFT code projects the states on free atoms' orbitals, made orthogonal by Löwdin's method, and our own script averages over energy, so counts and shares are approximate.", "A shell's centre is the mean energy of the middle 80% of its filled states, over all its element's atoms, and its marks are the means around their 10% and 90% points. Its count includes its share of the bonds, so a formally empty shell has one too.", "Energies are from the valence-band top, and states are counted down to −12 eV, or −17 for Pb 6s. A shell may have gaps between its marks, so its centre is a mean and needn't be a level. Weight in a distant band can pull a mark far out, and the centre too.", "The shares of the highest filled and the lowest empty state are means over any states that are degenerate with them. Those within 0.3 eV can differ, since a flatter band nearby can outweigh that state.", "The rest of the states lies in shells that aren't named, such as most elements' outer s, or in no orbital, as between the atoms.", "These states are calculated without spin–orbit coupling, which would split I 5p and Pb 6p.", "The remaining notes are on the crystal's structure and ground state.", "The gap in r²SCAN+rVV10 is typically 20 to 30% too narrow, by our tests.", "With spin–orbit coupling a gap in r²SCAN+rVV10 is usually too narrow, so it needn't be nearer the real one than the gap without."], "caution": "Some of these results are doubtful; see the notes after them.", "structure": {"cell": {"a": 9.364, "b": 8.667, "c": 23.023, "beta": 94.58}, "sites": [["N", "8f", 0.0821, 0.2147, 0.1111], ["H", "8f", 0.007, 0.0988, 0.183], ["H", "8f", 0.0395, 0.318, 0.1243], ["H", "8f", 0.0662, 0.0223, 0.6273], ["H", "8f", 0.0848, 0.1775, 0.5246], ["H", "8f", 0.1194, 0.3177, 0.0309], ["H", "8f", 0.1386, 0.1133, 0.0335], ["H", "8f", 0.1422, 0.2964, 0.4681], ["H", "8f", 0.1884, 0.2117, 0.127], ["H", "8f", 0.1984, 0.0269, 0.8763], ["H", "8f", 0.2064, 0.1768, 0.3813], ["Pb", "4e", 0, 0.6085, 0.25], ["C", "8f", 0.0057, 0.0817, 0.136], ["C", "8f", 0.0737, 0.2104, 0.046], ["C", "8f", 0.081, 0.1924, 0.4775], ["C", "8f", 0.1451, 0.0743, 0.3924], ["O", "8f", 0.1448, 0.06, 0.4539], ["I", "8f", 0.0537, 0.3962, 0.8896], ["I", "8f", 0.2372, 0.3427, 0.2514]], "relaxed_in": "r²SCAN+rVV10", "starting_structure": "a measured one from the Crystallography Open Database"}, "values": {"filled_shells": {"N 2p": {"electrons_per_atom": 3.3, "centre_eV": -8.42, "lower_mark_eV": -10.9, "upper_mark_eV": -5.0}, "H 1s": {"electrons_per_atom": 0.6, "centre_eV": -6.3, "lower_mark_eV": -10.2, "upper_mark_eV": -3.4}, "Pb 6s": {"electrons_per_atom": 2.0, "centre_eV": -7.04, "lower_mark_eV": -9.3, "upper_mark_eV": -1.7}, "Pb 6p": {"electrons_per_atom": 1.6, "centre_eV": -3.39, "lower_mark_eV": -11.5, "upper_mark_eV": -1.6}, "C 2p": {"electrons_per_atom": 2.8, "centre_eV": -6.24, "lower_mark_eV": -9.1, "upper_mark_eV": -3.7}, "O 2p": {"electrons_per_atom": 4.2, "centre_eV": -4.3, "lower_mark_eV": -7.8, "upper_mark_eV": -1.6}, "I 5p": {"electrons_per_atom": 5.5, "centre_eV": -1.34, "lower_mark_eV": -2.5, "upper_mark_eV": -0.7}}, "shares_within_0.3_eV_of_the_valence_band_top_percent": {"I 5p": 75, "Pb 6s": 19, "Pb 6p": 3, "the rest": 1}, "shares_within_0.3_eV_of_the_conduction_band_bottom_percent": {"Pb 6p": 80, "I 5p": 7, "H 1s": 1, "the rest": 12}, "shares_of_the_highest_filled_state_percent": {"I 5p": 75, "Pb 6s": 23, "Pb 6p": 1, "the rest": 1}, "shares_of_the_lowest_empty_state_percent": {"Pb 6p": 83, "I 5p": 4, "the rest": 12}}, "ground_state": {"method": "r²SCAN+rVV10", "program": "our DFT code", "energy_above_hull_meV_per_atom": 132, "magnetic_order": "none"}, "notes_on_the_results": {"notes": ["What a shell has below the lowest energy that is counted, as in the 2s bands of N, O and F, is left out, so its count can be short. That limit may run through a band here, so the marks and centres of N 2p, H 1s and Pb 6p may depend on it.", "The remaining notes are on the crystal's structure and ground state.", "The ground state's band edges weren't searched for again with spin–orbit coupling, so its gap with that may be too wide."]}, "run_times": {"this_property": ["Our DFT code, r²SCAN+rVV10 single point with density of states (74 atoms, 48 k-points, 243-point k-mesh for the density of states): 3.1 min on 16 vCPUs (AMD EPYC)."]}}